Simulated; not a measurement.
{"formula": "BaCrIO6", "space_group": "P312", "property": "band gap", "method": {"name": "HSE06, without phonons or spin–orbit coupling, but for the values that name the coupling", "program": "dft", "known_error": "In our tests on 44 magnetic insulators of 3d metals, HSE06 missed the measured gap, mostly an edge of absorption, by 0.7 eV on average, and was usually too wide."}, "notes": ["Whether the gap is direct is judged in the zone of the magnetic cell, which is twice as large as the crystal's primitive cell and folds its bands.", "Excitations within a partly filled d shell can absorb light far below this gap.", "That is with the moments along c, and is only an estimate, since a magnet's band edges may be other states in the two methods.", "The remaining notes are on the crystal's structure and ground state.", "r²SCAN can choose the wrong magnetic order, or give one to a crystal that really has none."], "caution": "The crystal's structure or ground state is in some doubt; see the notes after the results.", "values": {"band_gap_eV": 3.55, "gap_type": "indirect", "least_direct_gap_eV": 3.67, "band_gap_with_spin_orbit_eV": 3.55}, "structure": {"cell": {"a": 5.171, "c": 5.796}, "sites": [["Ba", "1a", 0, 0, 0], ["Cr", "1d", "1/3", "2/3", 0.5], ["I", "1f", "2/3", "1/3", 0.5], ["O", "6l", 0.3876, 0.0131, 0.6855]], "relaxed_in": "r²SCAN", "starting_structure": "a calculated one from the Alexandria database"}, "ground_state": {"method": "r²SCAN", "program": "dft", "energy_above_hull_meV_per_atom": 85, "band_gap_eV": 1.88, "band_gap_with_spin_orbit_eV": 1.88, "magnetic_order": "antiferromagnetic"}, "notes_on_the_results": {"notes": ["Spin–orbit coupling doesn't change the gap in r²SCAN on this structure, and so is taken not to change HSE06's.", "The remaining notes are on the crystal's structure and ground state.", "A non-collinear magnetic order, of which none was calculated, is likely to be lower."]}, "run_times": {"this_property": ["HSE06 single point with band energies (18 atoms, 36 k-points, bands at 5 k-points, spin-polarised): 58 s on 16 vCPUs (AMD EPYC)."]}}